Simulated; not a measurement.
{"material": "amorphous SiO₂/largely crystalline HfO₂ with an oxide layer of Tc, at 10.9×10¹⁴ cations/cm²", "family": "thinner and thicker dipole layers between amorphous silica and largely crystalline hafnia", "design": {"dopant": "Tc", "codopant": null, "share": 50, "cations": 12}, "added_cations_1e14_per_cm2": {"Tc": 10.88}, "method": "Learned potentials made this structure. NEP89 quenched the two films, and PET-MAD relaxed them, and then, with every mass set to 25 u, melted the middle of the stack at 5000 K, held it at 3200 K for 4.5 ps, cooled it to 1400 K in 9 ps and then to 100 K, and relaxed it. r²SCAN at 500 eV (PAW, Γ point, dipole correction) then relaxed it for up to 12 steps, towards 0.12 eV/Å. Atoms tagged 0 stayed where the potentials put them, and those tagged 2 moved as one body. The undoped stacks' and crystalline oxides' values were calculated beforehand in the DFT code, with the same PAW files. A threshold shift is the vacuum step of a blank, which is the same stack with a layer of HfO₂, less this stack's. In trials with Tc alone, at eight cations a cell, no chain of bonds joined the silica to the hafnia in 8 of 11 cells. The shift of such a cell is that of two separate faces with the oxide between them, and not of a bonded gate stack. The blank's layer has as many cations as this one. What HSE06 adds to the blank is taken from a blank with eight. No cell was tested for whether bonds still join the silica to the hafnia.", "check_against_measurements": "At this dose the method failed its check. With La, Al and Y, mean shifts from the blank were 0.37 V off, where predicting no shift gives 0.29, though the three came out in the measured order. From the stack with no layer, which wasn't the check's zero, they were 0.20 V off. The measured values were interpolated or scaled from other doses, and the other elements and quantities are unchecked at this one. No measured shift was compared for Tc.", "limits": "There is no silicon channel, gate metal or fixed charge, and the layer was put at the interface by hand. The potentials have no explicit long-range electrostatics. PET-MAD's energies favour large dipoles more than r²SCAN's do, so it probably exaggerates differences between layers. The slab's free faces can set its gap. The melt's height is fixed by an assumed volume for each oxide, which the added thickness mostly repeats.", "note": "This is one small glass. Its step scatters from glass to glass by 0.6 to 1.2 V, depending on the layer, so only the mean of many is a prediction. A state's shares are as the DFT code divides it among the atoms, and another division would give other shares.", "zero_of_the_shifts": "The blank only adds HfO₂ to HfO₂, which should shift nothing, yet its vacuum step lies 0.41 ± 0.05 V from that of the stack with no layer, for an unknown cause. So the zero of these shifts is unsure by about that much, and those from the blank were mostly more negative than the measured ones.", "r2SCAN": {"vacuum_step_hafnia_less_silica_eV": -0.791, "slab_gap_eV": 1.299, "highest_filled_state_shares": {"Si": 0.0, "O": 0.94, "Hf": 0.06, "Tc": 0.0}, "lowest_empty_state_shares": {"Si": 0.01, "O": 0.48, "Hf": 0.0, "Tc": 0.51}, "threshold_shift_V": -0.929, "largest_force_left_eV_per_angstrom": 0.389, "dopants": {"Tc": {"effective_coordination_number": 3.88, "oxygen_bond_angstrom": 1.717, "share_of_its_oxygens_on_Si": 0.08, "share_of_its_oxygens_on_Hf": 0.29}}, "Si_O_Si_bridges": 46, "oxygens_on_one_Si": 4, "O_O_bonds": 0}, "structure_from_the_learned_potentials": {"cell_angstrom": [10.5, 10.5, 36.0], "elements": "Si O O Si Si O O O O Si O O O Si O Si O Si O O O O Si O Si Si Si Si O O Si O O O Si Si Si Si O O O O Si O O O Si O O O O O O O O Si O O O O O O O O O Si O Si O Si O Si O O O Hf O O Hf O Hf Hf Hf O O Hf Hf O Hf O O O Hf O Hf O O O O O Hf Hf O O Hf O Hf O O O O O O Hf Hf O O Hf O O O O O Hf O Hf O O O Hf O Hf O O O Hf Hf O O Hf O O O O O O O Tc O O Tc O O Tc Tc O O O O O O O O Tc O O Tc Tc Tc O Tc O O Tc O O O O O O O O O O O O O Tc O O O O Tc O O O O O", "tags": "011110101110101011011100011100110011010010000101001111111101111000100001212211212121211222211211112122212211112111122122121122222212211212112121111111111111111111111111111111111111111111111111111111", "positions_angstrom": [[6.169, 8.598, 8.756], [0.902, 0.057, 11.529], [9.805, 3.216, 9.868], [9.994, 10.007, 11.057], [7.486, 5.535, 12.548], [3.147, 6.063, 6.997], [3.059, 5.498, 11.251], [7.966, 6.501, 6.254], [5.462, 8.056, 10.122], [8.185, 8.134, 12.376], [2.061, 1.454, 25.183], [3.481, 0.656, 8.417], [0.136, 4.55, 20.363], [1.668, 5.991, 7.687], [6.664, 8.7, 12.415], [1.436, 3.488, 6.388], [2.278, 9.533, 13.47], [1.87, 0.411, 12.749], [7.749, 8.847, 8.947], [10.13, 3.356, 12.455], [5.061, 1.169, 10.425], [1.66, 7.59, 11.725], [9.06, 3.06, 6.734], [9.16, 4.525, 7.378], [2.323, 1.757, 8.604], [9.802, 4.22, 11.12], [3.458, 4.475, 12.437], [1.731, 6.285, 10.745], [2.502, 4.258, 5.375], [5.231, 5.897, 5.597], [8.923, 7.958, 9.555], [8.36, 4.884, 11.342], [0.892, 1.212, 9.126], [1.892, 6.64, 9.167], [5.567, 7.712, 11.707], [0.789, 3.027, 13.506], [6.396, 6.218, 6.741], [2.639, 8.048, 12.954], [6.425, 4.864, 7.678], [9.197, 1.808, 7.767], [8.255, 6.794, 13.322], [5.918, 7.503, 7.596], [6.14, 3.351, 7.101], [2.119, 2.193, 7.052], [5.834, 2.175, 8.171], [2.924, 2.655, 9.848], [3.899, 4.96, 6.024], [4.16, 7.981, 12.428], [10.445, 3.09, 5.793], [4.702, 3.563, 6.352], [2.439, 7.087, 14.252], [3.149, 1.137, 12.122], [0.41, 5.382, 10.924], [10.396, 10.013, 18.348], [6.087, 6.172, 11.964], [3.894, 2.08, 11.064], [4.465, 3.385, 11.822], [9.164, 0.693, 10.301], [7.493, 2.953, 6.218], [4.093, 5.159, 13.748], [8.365, 7.399, 10.94], [10.207, 8.865, 9.908], [1.109, 1.452, 13.728], [9.209, 6.753, 8.585], [0.376, 6.528, 6.766], [5.028, 0.92, 8.835], [9.242, 9.356, 12.365], [9.854, 1.72, 9.249], [5.696, 10.062, 8.335], [9.309, 6.097, 7.136], [1.32, 4.409, 7.748], [3.288, 5.904, 14.944], [7.406, 10.058, 28.808], [5.395, 6.142, 26.625], [2.152, 2.323, 30.573], [5.656, 3.694, 29.098], [9.966, 1.626, 20.096], [7.294, 10.388, 23.818], [3.908, 6.278, 30.201], [0.829, 9.942, 20.915], [2.155, 3.693, 29.1], [5.752, 9.683, 25.179], [9.155, 8.944, 29.1], [5.453, 8.751, 26.983], [5.658, 5.132, 30.624], [7.604, 2.161, 26.427], [0.441, 7.548, 26.542], [7.404, 7.532, 28.616], [0.408, 6.279, 30.201], [0.403, 7.531, 28.616], [9.155, 7.574, 30.574], [6.214, 4.78, 23.076], [3.612, 7.934, 23.173], [5.657, 10.383, 30.623], [5.542, 4.852, 25.129], [8.516, 3.382, 22.112], [2.075, 6.233, 26.126], [9.124, 3.399, 26.994], [2.152, 7.573, 30.576], [4.41, 6.5, 15.971], [2.155, 8.943, 29.102], [7.407, 6.279, 30.2], [3.9, 7.531, 28.617], [0.078, 8.512, 24.744], [0.406, 1.03, 30.198], [0.405, 10.057, 28.81], [0.352, 2.647, 26.286], [4.689, 0.81, 25.599], [2.139, 3.282, 27.053], [7.281, 2.534, 24.394], [0.402, 2.281, 28.614], [9.329, 8.91, 26.966], [0.181, 7.432, 21.366], [2.206, 5.069, 24.486], [7.584, 6.786, 26.562], [9.155, 10.382, 30.624], [3.899, 2.281, 28.614], [7.149, 9.39, 22.052], [0.407, 4.808, 28.811], [2.156, 10.382, 30.624], [9.566, 1.16, 25.756], [5.653, 2.324, 30.569], [7.415, 5.185, 25.412], [3.796, 7.484, 26.533], [2.158, 5.131, 30.625], [3.906, 1.03, 30.199], [9.153, 2.324, 30.57], [3.906, 4.807, 28.81], [5.653, 7.574, 30.572], [9.156, 3.695, 29.098], [0.658, 3.924, 24.829], [7.406, 1.03, 30.197], [3.905, 10.057, 28.81], [9.469, 6.264, 26.648], [5.711, 3.268, 26.723], [5.655, 8.945, 29.099], [3.847, 2.328, 26.42], [7.401, 2.283, 28.613], [3.851, 8.745, 24.985], [8.876, 9.772, 25.16], [9.157, 5.133, 30.624], [2.145, 8.653, 27.067], [7.406, 4.81, 28.808], [7.09, 2.43, 11.514], [8.907, 4.229, 18.023], [7.256, 0.254, 26.258], [4.111, 6.244, 24.275], [5.457, 5.338, 16.992], [0.384, 3.61, 14.967], [6.576, 4.75, 20.342], [2.462, 0.989, 23.479], [9.547, 6.047, 23.348], [7.036, 1.149, 21.678], [8.033, 1.964, 22.856], [1.932, 4.47, 20.655], [8.083, 2.558, 15.766], [1.398, 1.802, 22.477], [1.267, 4.065, 18.028], [8.537, 9.651, 20.524], [9.001, 8.735, 22.99], [2.221, 4.624, 22.374], [4.63, 4.798, 18.359], [2.784, 2.345, 16.445], [1.475, 3.36, 16.496], [2.322, 9.781, 23.186], [7.412, 8.225, 25.215], [4.281, 8.934, 19.749], [10.339, 7.474, 23.013], [10.042, 10.442, 19.946], [5.408, 8.858, 23.045], [6.167, 5.736, 21.628], [1.661, 6.981, 23.481], [4.714, 7.605, 18.807], [9.712, 5.403, 18.923], [0.112, 6.411, 17.928], [0.182, 2.014, 16.898], [3.442, 10.033, 18.805], [6.897, 6.091, 17.409], [8.591, 6.384, 19.676], [5.837, 1.714, 13.828], [2.111, 3.747, 12.944], [3.737, 3.741, 24.945], [3.99, 1.47, 22.977], [2.75, 3.109, 20.142], [7.109, 7.208, 21.696], [2.55, 5.812, 19.881], [4.538, 6.243, 21.53], [8.947, 1.418, 16.666], [5.736, 9.624, 20.436], [8.535, 1.441, 13.481], [7.255, 4.301, 13.589], [9.464, 1.082, 23.095], [7.212, 2.44, 13.183], [2.386, 4.884, 15.805], [3.286, 8.438, 21.11], [8.112, 1.171, 18.116], [5.765, 3.995, 16.048], [8.958, 10.484, 15.805]]}, "structure_after_r2SCAN": {"cell_angstrom": [10.5, 10.5, 36.0], "elements": "Si O O Si Si O O O O Si O O O Si O Si O Si O O O O Si O Si Si Si Si O O Si O O O Si Si Si Si O O O O Si O O O Si O O O O O O O O Si O O O O O O O O O Si O Si O Si O Si O O O Hf O O Hf O Hf Hf Hf O O Hf Hf O Hf O O O Hf O Hf O O O O O Hf Hf O O Hf O Hf O O O O O O Hf Hf O O Hf O O O O O Hf O Hf O O O Hf O Hf O O O Hf Hf O O Hf O O O O O O O Tc O O Tc O O Tc Tc O O O O O O O O Tc O O Tc Tc Tc O Tc O O Tc O O O O O O O O O O O O O Tc O O O O Tc O O O O O", "tags": "011110101110101011011100011100110011010010000101001111111101111000100001212211212121211222211211112122212211112111122122121122222212211212112121111111111111111111111111111111111111111111111111111111", "positions_angstrom": [[6.169, 8.598, 8.756], [0.823, 0.162, 11.582], [9.796, 3.19, 9.942], [9.964, 10.036, 11.06], [7.475, 5.564, 12.613], [3.147, 6.063, 6.997], [3.026, 5.505, 11.3], [7.966, 6.501, 6.254], [5.459, 8.046, 10.112], [8.17, 8.15, 12.363], [2.461, 2.353, 26.153], [3.481, 0.656, 8.417], [0.498, 5.75, 20.968], [1.668, 5.991, 7.687], [6.647, 8.705, 12.393], [1.436, 3.488, 6.388], [2.276, 9.57, 13.417], [1.851, 0.477, 12.766], [7.749, 8.847, 8.947], [10.191, 3.355, 12.566], [5.067, 1.221, 10.419], [1.629, 7.629, 11.666], [9.06, 3.06, 6.734], [9.16, 4.525, 7.378], [2.323, 1.757, 8.604], [9.817, 4.182, 11.214], [3.47, 4.515, 12.503], [1.708, 6.28, 10.748], [2.502, 4.258, 5.375], [5.231, 5.897, 5.597], [8.928, 7.963, 9.556], [8.353, 4.808, 11.478], [0.892, 1.212, 9.126], [1.892, 6.64, 9.167], [5.552, 7.712, 11.697], [0.841, 3.075, 13.666], [6.396, 6.218, 6.741], [2.606, 8.084, 12.892], [6.425, 4.864, 7.678], [9.197, 1.808, 7.767], [8.257, 6.836, 13.336], [5.918, 7.503, 7.596], [6.14, 3.351, 7.101], [2.119, 2.193, 7.052], [5.834, 2.175, 8.171], [2.928, 2.685, 9.827], [3.899, 4.96, 6.024], [4.136, 7.987, 12.393], [10.445, 3.09, 5.793], [4.702, 3.563, 6.352], [2.368, 7.106, 14.164], [3.12, 1.182, 12.091], [0.389, 5.372, 10.951], [10.25, 11.221, 19.056], [6.094, 6.182, 11.974], [3.893, 2.127, 11.056], [4.457, 3.41, 11.862], [9.127, 0.684, 10.263], [7.493, 2.953, 6.218], [4.145, 5.245, 13.78], [8.383, 7.387, 10.944], [10.203, 8.879, 9.928], [1.172, 1.493, 13.824], [9.209, 6.753, 8.585], [0.376, 6.528, 6.766], [5.028, 0.92, 8.835], [9.196, 9.396, 12.362], [9.854, 1.72, 9.249], [5.696, 10.062, 8.335], [9.309, 6.097, 7.136], [1.32, 4.409, 7.748], [3.31, 6.044, 14.923], [7.783, 10.956, 29.744], [5.807, 7.059, 27.61], [2.529, 3.22, 31.51], [6.033, 4.592, 30.035], [10.105, 2.865, 20.832], [7.744, 11.468, 24.788], [4.285, 7.175, 31.138], [1.313, 11.303, 21.322], [2.533, 4.59, 30.037], [6.163, 10.681, 26.126], [9.532, 9.842, 30.037], [5.878, 9.65, 27.892], [6.036, 6.03, 31.561], [7.946, 3.094, 27.367], [0.8, 8.38, 27.507], [7.781, 8.43, 29.553], [0.785, 7.177, 31.138], [0.78, 8.429, 29.553], [9.533, 8.471, 31.51], [6.242, 5.739, 23.876], [3.992, 9.022, 24.137], [6.034, 11.28, 31.56], [5.943, 5.831, 26.067], [8.333, 4.545, 22.902], [2.434, 7.134, 27.04], [9.476, 4.31, 27.904], [2.53, 8.47, 31.512], [4.364, 6.84, 15.895], [2.532, 9.841, 30.039], [7.784, 7.176, 31.137], [4.278, 8.429, 29.554], [0.498, 9.387, 25.72], [0.783, 1.927, 31.135], [0.783, 10.954, 29.747], [0.722, 3.607, 27.198], [5.162, 1.826, 26.614], [2.505, 4.205, 27.984], [7.491, 3.624, 25.36], [0.779, 3.178, 29.551], [9.694, 9.798, 27.902], [0.695, 8.773, 22.297], [2.614, 6.025, 25.382], [7.917, 7.82, 27.455], [9.533, 11.28, 31.561], [4.276, 3.178, 29.551], [7.582, 10.422, 23.07], [0.784, 5.706, 29.748], [2.534, 11.279, 31.561], [9.988, 2.119, 26.569], [6.03, 3.221, 31.506], [7.761, 6.389, 26.075], [4.184, 8.429, 27.439], [2.536, 6.028, 31.562], [4.283, 1.927, 31.136], [9.53, 3.221, 31.506], [4.283, 5.705, 29.747], [6.03, 8.471, 31.509], [9.533, 4.592, 30.035], [1.07, 4.89, 25.752], [7.784, 1.928, 31.134], [4.282, 10.954, 29.747], [9.773, 7.173, 27.608], [6.11, 4.264, 27.683], [6.032, 9.842, 30.036], [4.246, 3.325, 27.369], [7.778, 3.181, 29.55], [4.227, 9.796, 25.947], [9.295, 10.718, 26.13], [9.534, 6.03, 31.561], [2.524, 9.525, 27.998], [7.784, 5.707, 29.745], [7.094, 2.14, 12.06], [9.05, 5.392, 18.757], [7.704, 1.181, 27.238], [4.494, 7.297, 25.312], [5.345, 6.048, 17.268], [0.458, 3.676, 15.124], [6.557, 6.081, 21.126], [2.741, 1.864, 24.447], [10.009, 7.112, 24.049], [7.174, 2.095, 22.668], [8.139, 3.101, 23.731], [2.216, 5.427, 21.489], [7.966, 3.137, 16.459], [1.716, 2.75, 23.474], [1.281, 4.809, 18.134], [9.024, 10.837, 21.599], [9.466, 9.825, 23.985], [2.454, 5.478, 23.213], [4.4, 5.799, 18.636], [2.62, 2.684, 17.037], [1.4, 3.78, 16.797], [2.43, 10.663, 24.21], [7.798, 9.246, 26.083], [4.674, 10.198, 20.736], [10.816, 8.563, 23.924], [10.301, 11.691, 20.699], [5.833, 9.915, 24.04], [6.377, 6.875, 22.58], [2.102, 7.923, 24.352], [4.58, 8.934, 19.626], [9.942, 6.543, 19.588], [0.366, 7.449, 18.528], [-0.005, 2.723, 17.414], [4.178, 11.625, 20.002], [6.678, 6.994, 17.647], [8.889, 7.592, 20.358], [5.839, 1.952, 14.477], [2.149, 3.81, 13.088], [4.116, 4.704, 25.85], [4.313, 2.194, 23.963], [2.768, 3.972, 20.898], [7.549, 8.135, 22.81], [3.138, 6.633, 20.823], [4.84, 7.663, 22.593], [8.733, 2.066, 17.504], [6.321, 10.33, 21.343], [8.574, 1.795, 14.266], [7.182, 4.427, 13.753], [9.685, 2.468, 23.839], [7.191, 2.554, 13.681], [2.471, 5.046, 15.865], [3.683, 9.874, 22.149], [7.948, 2.205, 18.992], [5.827, 4.55, 16.692], [8.523, 11.024, 16.886]]}, "run_times": ["melt and quench of 2 cells with the learned potential PET-MAD, 64 runs (198 atoms): 2,517 to 8,341 s each on 4 vCPUs (AMD EPYC, Intel Xeon).", "r²SCAN relaxation, 91 runs (198 atoms): 390 to 1,770 s each on 16 vCPUs (AMD EPYC, Intel Xeon).", "HSE06 single point (198 atoms): 1,706 s on 16 vCPUs (AMD EPYC).", "r²SCAN relaxation, 2 runs (198 atoms): 1,779 to 1,845 s each on 16 vCPUs (AMD EPYC, Intel Xeon)."]}